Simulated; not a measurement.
{"defect": "interstitial H", "place": "2.2 Å from the electrode's outer plane at interface 1", "stack": "monoclinic HfO₂(010) between TiN(001) electrodes with 3.7 more O per nm²", "series": ["Interstitial H, in a stack of monoclinic HfO₂(010) between TiN(001) electrodes with 3.7 more O per nm², by its depth", "Interstitials at interface 1, in a stack of monoclinic HfO₂(010) between TiN(001) electrodes with 3.7 more O per nm², by the element", "Interstitial H at the interface, for monoclinic HfO₂ between electrodes, by the electrode"], "model": "The clean cell has 296 atoms and an area of 107 Å², with sides of 10.6 and 10.7 Å. It repeats the electrode and the oxide with no vacuum, so it's a shorted capacitor with two interfaces, whose outer planes of metal are 21.8 Å apart. The electrode is 5 atomic planes of rock-salt TiN(001). It's strained by +2.5% and −3.0% in the plane, to fit the oxide, which has r²SCAN's lattice. The oxide has 4 O atoms beyond its formula for each interface. From interface 1 to 2, its planes of 8 cations have 12, 16, 16, 16, 16, 16, 16 and 12 O atoms before, between and after them. The learned potential PET-MAD annealed its faces from 2200 K, with springs that kept the electrode whole and the layers from mixing. r²SCAN took the lowest of 3 such stacks, tried 14 local disturbances on it (none of the last round lowered it by over 0.06 eV), and relaxed its atoms and period. It is one model, and a real interface has many structures. ", "method": "Plane-wave PAW DFT, with waves that fade out about a cutoff of 510 eV and end at 561, a shifted 2×2×1 k-mesh and 0.2 eV of Gaussian smearing, extrapolated to none. The meta-GGA r²SCAN relaxed all the atoms. The screened hybrid HSE06, the meta-GGA LAK and the GGA PBEsol are single points on its structures. Each functional's last run had a search for lower electronic states, and a free spin unless a note says otherwise. A hybrid gives the oxide the widest gap of these, and is the least suited to the metal. The learned potential PET-MAD tried it in 14 voids of this region, and relaxed 28 more starts around the best. r²SCAN relaxed 5 of the resulting forms. Before r²SCAN's lowest form was chosen, another learned potential relaxed 64 distortions of the best so far, and r²SCAN relaxed 2 of the new forms that it gave. The lattice is the clean stack's. Every formation energy includes r²SCAN's step to a 4×4×1 mesh, which is −0.01 eV. The oxide's band edges are its bulk's in the same functional, lined up by the potential at its inner atoms. The cell is neutral, so any charge on the defect comes from the electrodes, whose Fermi level sets it. Every value is for this cell's 9.4 × 10¹³ defects per cm², with no correction to a lone defect. Inside the oxide that density favours smaller charges, lowers a positive defect's levels and raises a negative one's. No value has vibrations or temperature.", "known_errors": "Against 10 measured barriers for electrons, in stacks with stoichiometric interfaces, HSE06 was 1.34 eV off on average (42% of their size), mostly too low. That failed our check, as it did no better between like cases than predicting no change. Against 8 measured barriers for electrons, in stacks with oxidised interfaces, HSE06 was 0.80 eV off on average (25% of their size), mostly too low. That failed our check, as it did no better between like cases than predicting no change. A defect's shift of the barrier had the measured sign in 9 of 9 cases in HSE06, as a median over sites, though 7 of those medians were under 0.1 eV. No formation energy or size of a shift was checked. Where this model's barriers differ from a real gate's, a defect inside the oxide can take another charge there, and its energy differs by about its charge times that. In r²SCAN, doubling the cell's area (at one k-point) lowered the formation energies of charged defects inside the oxide by 0.07 to 0.21 eV in HfO₂ (four cases, averaging 3.5% of their mean size) and by 0.4 to 0.5 eV in SiO₂ (three, 23%). It moved two in amorphous Al₂O₃ by −0.1 and +0.7 eV, the second of which had rebuilt the small cell's glass, and two at an interface by up to 0.06 eV. A harder search, from other random starts, agreed within 0.02 eV in 22 of 23 sampled cases, and lowered one O vacancy in a glass by 1.4 eV (23%). Both used only PET-MAD. Further starts from another learned potential lowered 5 of 50 cases by over 0.1 eV, by a median of 0.4 eV (19%) and up to 4.8, and the method says whether this case had those. No search annealed, so a lower form can still be missed, above all in a glass.", "notes": ["The defect's forces on r²SCAN's structure reach 0.7 eV/Å in PBEsol, so a relaxation of its own would lower that energy."], "conventions": "A formation energy exchanges atoms with H₂ molecules. Edges and peaks count from the Fermi level, and the near atoms' places from the defect, with z rising through the oxide from interface 1 to 2. The barrier runs from the Fermi level to the oxide's conduction edge. The bands' shift fades towards a far electrode because the two are shorted. The barrier's shift follows that of the bands back to the nearer interface, and a positive one raises the electrode's effective work function. A peak is one in the density of Kohn–Sham states on the oxide's atoms near the defect, between −5 and +2.8 eV, and isn't a charge transition level. An orbital of both spins that lay wholly on those atoms would count as two states.", "formation_energy_eV": {"HSE06": 0.19, "LAK": 0.16, "r²SCAN": 0.07, "PBEsol": -0.28}, "electron_barrier_of_the_clean_interface_eV": {"HSE06": 1.96, "LAK": 1.81, "r²SCAN": 1.71, "PBEsol": 1.47}, "shift_of_that_barrier_eV": {"HSE06": 0.04, "LAK": 0.02, "r²SCAN": 0.02, "PBEsol": 0.02}, "agreement_of_the_functionals": {"formation_energy": "opposite signs, with a spread of 0.47 eV, or 269% of its mean size", "shift_of_the_barrier": "within 0.02 eV of zero in some, with a spread of 0.02 eV"}, "relaxed_structure": {"r²SCAN": {"bonds_angstrom": {"H297": {"O291": 0.97}}, "new_bonds_between_host_atoms_angstrom": {"N116–Hf130": 2.65}, "broken_bonds_angstrom": {"Hf130–O149": 3.04}, "largest_move_of_a_host_atom_angstrom": {"within 5 Å": 0.33, "beyond": 0.16}, "near_atoms_angstrom": {"H297": [0.0, 0.0, 0.0], "O291": [0.82, 0.46, -0.26], "O289": [-1.53, -1.21, -0.12], "O137": [1.14, -1.37, 1.7], "Ti113": [0.92, 0.48, -2.31], "O145": [-0.24, 1.22, 2.32], "Hf129": [2.56, -0.15, 0.65], "N102": [-1.06, 0.93, -2.33], "Hf133": [-0.5, -2.5, 1.15], "N109": [0.67, -1.62, -2.29], "Ti114": [-1.41, -1.22, -2.21], "Hf135": [-1.46, 2.4, 1.25], "O123": [-2.8, 1.48, -0.23], "O149": [-1.48, -1.42, 2.6], "Hf130": [-3.35, -0.33, 0.47], "O142": [2.54, 1.23, 2.2], "O127": [-0.77, 3.5, -0.29]}}}, "other_minima_without_the_electronic_search": {"r²SCAN": [{"eV_higher": 0.2, "bonded_to": "one O"}, {"eV_higher": 0.38, "bonded_to": "one N"}, {"eV_higher": 0.47, "bonded_to": "one O"}]}, "electrons": {"HSE06": {"oxide_edges_nearest_the_defect_in_the_clean_stack_eV": {"valence": -3.72, "conduction": 1.96}, "those_edges_as_the_layer_of_defects_shifts_them_eV": {"valence": -3.71, "conduction": 1.97}, "peaks_that_it_adds_in_that_gap": "none found", "bader_electrons_gained_by_the_electrode": 0.5, "bader_charges": {"H297": 0.61, "O291": -1.3}, "their_changes_from_the_clean_stack": {"O291": -0.08}, "spin_on_the_near_atoms_muB": 0.0, "shift_of_the_oxide's_bands_eV_by_distance_from_that_interface": {"5 Å": 0.02, "8 Å": 0.05, "11 Å": 0.05, "14 Å": 0.05, "18 Å": 0.05}}, "LAK": {"oxide_edges_nearest_the_defect_in_the_clean_stack_eV": {"valence": -2.99, "conduction": 1.81}, "those_edges_as_the_layer_of_defects_shifts_them_eV": {"valence": -3.0, "conduction": 1.8}, "peaks_that_it_adds_in_that_gap": "none found", "bader_electrons_gained_by_the_electrode": 0.49, "bader_charges": {"H297": 0.6, "O291": -1.3}, "their_changes_from_the_clean_stack": {"O291": -0.08}, "spin_on_the_near_atoms_muB": 0.0, "shift_of_the_oxide's_bands_eV_by_distance_from_that_interface": {"5 Å": -0.01, "8 Å": 0.02, "11 Å": 0.03, "14 Å": 0.03, "18 Å": 0.03}}, "r²SCAN": {"oxide_edges_nearest_the_defect_in_the_clean_stack_eV": {"valence": -2.87, "conduction": 1.71}, "those_edges_as_the_layer_of_defects_shifts_them_eV": {"valence": -2.89, "conduction": 1.7}, "peaks_that_it_adds_in_that_gap": "none found", "bader_electrons_gained_by_the_electrode": 0.48, "bader_charges": {"H297": 0.6, "O291": -1.28}, "their_changes_from_the_clean_stack": {"O291": -0.1}, "spin_on_the_near_atoms_muB": 0.0, "shift_of_the_oxide's_bands_eV_by_distance_from_that_interface": {"5 Å": 0.0, "8 Å": 0.02, "11 Å": 0.03, "14 Å": 0.03, "18 Å": 0.03}}, "PBEsol": {"oxide_edges_nearest_the_defect_in_the_clean_stack_eV": {"valence": -2.5, "conduction": 1.47}, "those_edges_as_the_layer_of_defects_shifts_them_eV": {"valence": -2.51, "conduction": 1.46}, "peaks_that_it_adds_in_that_gap": "none found", "bader_electrons_gained_by_the_electrode": 0.45, "bader_charges": {"H297": 0.6, "O291": -1.25}, "their_changes_from_the_clean_stack": {"O291": -0.12}, "spin_on_the_near_atoms_muB": 0.0, "shift_of_the_oxide's_bands_eV_by_distance_from_that_interface": {"5 Å": 0.0, "8 Å": 0.02, "11 Å": 0.03, "14 Å": 0.03, "18 Å": 0.02}}}, "run_times": ["survey of an interstitial's places with the learned potential PET-MAD (297 atoms): 102 s on 16 vCPUs (Intel Xeon).", "search of the defect's forms with the learned potential PET-MAD (297 atoms): 308 s on 16 vCPUs (AMD EPYC).", "relaxation with r²SCAN, 8 runs (296 to 297 atoms): 136 to 533 s each on 16 vCPUs (AMD EPYC).", "single point with r²SCAN, 4 runs (296 to 297 atoms): 256 to 1,250 s each on 32 vCPUs (AMD EPYC).", "relaxations with a learned potential, and not DFT (297 atoms): 15 s on one shared H100.", "single point with HSE06 (296 atoms): 221 s on one H100.", "single point with HSE06 (297 atoms): 278 s on one H200.", "single point with LAK, 2 runs (296 to 297 atoms): 731 to 1,607 s each on 32 vCPUs (AMD EPYC).", "single point with PBEsol, 2 runs (296 to 297 atoms): 474 to 859 s each on 32 vCPUs (AMD EPYC)."]}